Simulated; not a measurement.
{"formula": "BaSr2Mg2", "space_group": "P4/mbm", "property": "orbital make-up of the electronic states", "method": {"name": "r²SCAN, with Löwdin's projections of the states", "program": "our DFT code", "known_error": "In our tests on 61 crystals, our DFT code and VASP agreed within 0.05 eV on a centre and 1 point on a share nine times in ten, but another choice of orbitals often changes a share by 10 to 60% of itself, and typically moves a centre by 0.1 eV, or by 0.3 for an early metal's d and 0.7 for a metal's p."}, "notes": ["Our DFT code projects the states on free atoms' orbitals, made orthogonal by Löwdin's method, and our own script averages over energy, so counts and shares are approximate.", "A shell's centre is the mean energy of the middle 80% of its filled states, over all its element's atoms, and its marks are the means around their 10% and 90% points. Its count includes its share of the bonds, so a formally empty shell has one too.", "Energies are from the Fermi level, and states are counted down to −17 eV. A shell may have gaps between its marks, so its centre is a mean and needn't be a level. Weight in a distant band can pull a mark far out, and the centre too.", "Densities of states are of both spins, and are converged to about 5%, except beside narrow peaks and in dips. Those at the Fermi level are averaged over about 0.1 eV, so beside a steep edge they take in its tail.", "The rest of the states lies in shells that aren't named, such as most elements' outer s, or in no orbital, as between the atoms. Most metals' empty p shells aren't projected on, so their neighbours' counts and shares take in part of that weight.", "The empty d shells of Ba and Sr are projected on for the shares, and not for the counts.", "The d shells of Ba and Sr are wide enough to take in part of the neighbours' states, so their weight at the Fermi level can be too high.", "These states are calculated without spin–orbit coupling, which would split Ba 5p."], "structure": {"cell": {"a": 10.183, "c": 3.97}, "sites": [["Ba", "2a", 0, 0, 0], ["Sr", "4g", 0.1318, 0.6318, 0], ["Mg", "4h", 0.3365, 0.8365, 0.5]], "relaxed_in": "r²SCAN", "starting_structure": "a calculated one from the Alexandria database"}, "values": {"filled_shells": {"Ba 5p": {"electrons_per_atom": 6.0, "centre_eV": -14.56, "lower_mark_eV": -14.8, "upper_mark_eV": -14.4}}, "states_at_the_fermi_level_per_eV_per_atom": 0.82, "mean_states_per_eV_per_atom_in_ranges_from_the_fermi_level": {"−1.5 to 0 eV": 0.74, "−0.3 to 0 eV": 1.12, "0 to 0.3 eV": 0.57, "0 to 1.5 eV": 0.83}, "shares_at_the_fermi_level_percent": {"Sr 4d": 47, "Ba 5d": 24, "the rest": 29}, "states_at_the_fermi_level_per_eV_per_atom_of_its_element": {"Ba 5d": 0.98, "Sr 4d": 0.97}}, "ground_state": {"method": "r²SCAN", "program": "our DFT code", "energy_above_hull_meV_per_atom": 68, "magnetic_order": "none"}, "notes_on_the_results": {"notes": ["Within 1.5 eV of the Fermi level the density of states, per eV and atom and averaged over about 0.1 eV, is highest (1.33) at −0.40 eV. It stays above half of that from −0.78 to +0.13 eV. Within 1.5 eV of the Fermi level it is lowest (0.30) at −1.30 eV."]}, "run_times": {"this_property": ["Our DFT code, r²SCAN single point with density of states, 2 runs (10 atoms, 144 k-points, 833-point k-mesh for the density of states): 27 to 37 s each on 16 vCPUs (Intel Xeon).", "Of these, the runs added for the analysis of the shells (methods run: r²SCAN) used 9.9 vCPU-minutes.", "Of these, the runs added for the analysis of the Fermi level (methods run: r²SCAN) used 7.2 vCPU-minutes.", "A calculation may also rest on runs that weren't added for it."]}}